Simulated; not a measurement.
{"formula": "WPt6Au", "space_group": "P4/mmm", "property": "Mössbauer parameters", "of": {"nucleus": "197Au"}, "method": {"name": "r²SCAN", "program": "dft", "known_error": "Those of linear gold(I) were 11 to 38% too small, and those of square-planar gold(III) up to 1.9 mm/s off, most of all where the measured one is near zero."}, "notes": ["Spin–orbit coupling is left out, which can move the gradients at and beside W, Pt and Au. In our tests it moved some heavy elements' by next to nothing, and Bi's in Bi₂Se₃ by over half."], "structure": {"cell": {"a": 3.977, "c": 7.857}, "sites": [["W", "1a", 0, 0, 0], ["Pt", "1c", 0.5, 0.5, 0], ["Pt", "1d", 0.5, 0.5, 0.5], ["Pt", "4i", 0, 0.5, 0.2367], ["Au", "1b", 0, 0, 0.5]], "relaxed_in": "r²SCAN", "starting_structure": "a calculated one from the Alexandria database"}, "values": {"sites": {"Au": {"isomer_shift_mm_per_s": null, "quadrupole_splitting_mm_per_s": 0.83, "Vzz_1e21_V_per_m2": 7.78, "asymmetry": 0, "Vzz_axis": "along c"}}}, "ground_state": {"method": "r²SCAN", "program": "dft", "energy_above_hull_meV_per_atom": 28, "magnetic_order": "none"}, "notes_on_the_results": {"notes": ["The parameters are for atoms at rest. Velocities are for the γ ray of 77.3 keV. The splitting has the sign of eQVzz, for the ground level's tabulated quadrupole moment Q of +547 mb (Stone, IAEA, INDC(NDS)-0833, 2021).", "At Au the isomer shift comes out as +0.13 mm/s.", "By Löwdin's projections in the DFT code, Au's d orbitals hold 9.69 electrons, and dxy + dx²−y² − (dxz + dyz)/2 − dz² is 0.00, with z along the axis of Vzz. These counts move charge from anions to cations, so they compare only between sites with like neighbours, and to about 0.03 electron. A positive imbalance makes Vzz more positive, but uneven p orbitals, which aren't counted, often outweigh it.", "The isomer shift is against a source in Pt, from the density at the nucleus by a straight line that is fitted to the measured shifts of 12 sites. It misses those by nearly a fifth of their range, so the shift isn't given as a value."]}, "run_times": {"this_property": ["r²SCAN single point with electric field gradients (8 atoms, 3,150 k-points): 71 s on 4 vCPUs (Intel Xeon).", "r²SCAN single point with electric field gradients on a coarser k-mesh as a check (8 atoms, 1,536 k-points): 67 s on 4 vCPUs (Intel Xeon).", "r²SCAN single point (8 atoms, 810 k-points): 22 s on 4 vCPUs (AMD EPYC).", "Together these used 11 vCPU-minutes."]}}